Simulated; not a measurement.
{"formula": "SrSn2Te3", "space_group": "P-3m1", "property": "band gap under pressure", "method": {"name": "r²SCAN+rVV10, from cells of slightly less and more volume with the shape and atoms relaxed, at 0 K", "program": "dft", "known_error": "In our tests of r²SCAN on nine mostly stiff crystals without moments, the gap's dE/d ln V was on average 1.0 eV from the measured one and its dE/dP 7 meV per GPa, though a soft crystal's error per GPa can be many times that."}, "notes": ["The slopes leave out spin–orbit coupling, which can change them.", "The remaining notes are on the crystal's structure and ground state.", "Without spin–orbit coupling, a narrow gap in r²SCAN+rVV10 of a compound of Sb, Te, Hg or Tl can be too wide as well as too narrow.", "With spin–orbit coupling a gap in r²SCAN+rVV10 is usually too narrow, so it needn't be nearer the real one than the gap without."], "values": {"gap_slope_with_pressure_meV_per_GPa": -41.7, "gap_slope_with_log_volume_eV": 1.77, "least_direct_gap_slope_with_log_volume_eV": 1.77, "hydrostatic_bulk_modulus_GPa": 42.5}, "structure": {"cell": {"a": 4.564, "c": 11.264}, "sites": [["Sr", "1a", 0, 0, 0], ["Sn", "2d", "1/3", "2/3", 0.3404], ["Te", "1b", 0, 0, 0.5], ["Te", "2d", "1/3", "2/3", 0.8222]], "relaxed_in": "r²SCAN+rVV10", "starting_structure": "a calculated one from the Open Quantum Materials Database"}, "ground_state": {"method": "r²SCAN+rVV10", "program": "dft", "energy_above_hull_meV_per_atom": 48, "band_gap_eV": 0.84, "band_gap_with_spin_orbit_eV": 0.65, "magnetic_order": "none"}, "notes_on_the_results": {"notes": ["With 2% less and more volume (steps of 0.02 in ln V), and the shape and atoms relaxed, the pressure changes by +0.89 and −0.81 GPa, which is a bulk modulus of 42.5 GPa. Each 1% of volume changes a by 0.36% and c by 0.29%.", "The r²SCAN+rVV10 gap changes by −37 meV when squeezed and by +34 meV when stretched, so dE/d ln V is 1.77 eV and dE/dP is −41.7 meV per GPa.", "The gap stays direct, so the least direct gap has nearly the same slope.", "The remaining notes are on the crystal's structure and ground state.", "Another structure of this formula, one from Alexandria in space group Immm, lies 8 meV per atom below the crystal."]}, "run_times": {"this_property": ["r²SCAN+rVV10 relaxation in a fixed cell, 5 runs (6 atoms, 243 k-points): from 5 s (1 step) to 10 s (3 steps) on 16 vCPUs (AMD EPYC), summing to 37 s.", "r²SCAN+rVV10 single point with band energies, 3 runs (6 atoms, 144 k-points, bands at 33 k-points): 8 to 9 s each on 4 vCPUs (AMD EPYC), summing to 25 s.", "Together these used 12 vCPU-minutes."]}}